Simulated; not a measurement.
{"formula": "Ba3FeS5", "space_group": "Pnma", "property": "lattice thermal conductivity", "of": {"temperature_K": 600}, "method": {"name": "the phonons' Boltzmann equation with three-phonon, four-phonon and isotope scattering but none by electrons or spins, and wave-like tunnelling between branches, on forces from r²SCAN+rVV10", "program": "The DFT code, phono3py 4.13 and FourPhonon 1.3, with our own scripts for the force constants", "known_error": "In our tests near 300 K, some in PBEsol, crystals that were too anharmonic for this method or had imaginary modes came out at 0.3 to 4 times the measured value."}, "notes": ["The crystal is taken as perfectly ordered, and any mixing of its elements on one kind of site, as in a solid solution, would usually lower the conductivity, and greatly if their masses differ widely.", "The forces are those of the ferromagnetic state that was calculated, at 0 K. Heat that the spins carry is left out, and so is their scattering of phonons. That scattering would lower the lattice's part, above all where the spins are disordered. In r²SCAN+rVV10 the crystal has no gap, or one of under 0.1 eV. Heat that electrons carry, which is most of a good metal's, is left out, and so is their scattering of phonons. In our test, InAs, InSb and black phosphorus, whose calculated gaps are under 0.1 eV, came within 13% of their measured conductivities. Cu, TiC and θ-TaN came within 15% of the lattice's part in published calculations that have that scattering, but W was 4 times as high. Al was about 2 to 3.5 times as high as published even without it. TiN, HfN, TaC and NbC, which were checked for their high values, were 4 to 9 times as high as published lattice parts.", "An element's sites are numbered in the order in which the structure lists them.", "The supercells' electrons are smeared by 0.2 eV, which weakens any anomaly that comes from the Fermi surface.", "Wavevectors q are in the reciprocal axes of the conventional cell.", "The remaining notes are on the crystal's structure and ground state.", "Without a U, r²SCAN+rVV10 can turn an insulating sulfide or selenide with moments into a metal, as r²SCAN did GaV₄S₈ in our tests, though most such metals had no gap in HSE06 either.", "r²SCAN+rVV10 can give a metal moments that are too large, or that the real one lacks, and can choose the wrong order."], "caution": "Some of these results are doubtful; see the notes after them.", "structure": {"cell": {"a": 11.798, "b": 9.639, "c": 8.462}, "sites": [["Ba", "4c", 0.0205, 0.25, 0.0981], ["Ba", "8d", 0.1797, 0.0177, 0.5838], ["Fe", "4c", 0.4056, 0.25, 0.8082], ["S", "4c", 0.2229, 0.25, 0.8599], ["S", "4c", 0.2597, 0.25, 0.3216], ["S", "4c", 0.5019, 0.25, 0.0272], ["S", "8d", 0.0538, 0.5543, 0.1907]], "relaxed_in": "r²SCAN+rVV10", "starting_structure": "a calculated one from the Materials Project"}, "values": {"conductivity_W_per_m_K": null}, "ground_state": {"method": "r²SCAN+rVV10", "program": "dft", "energy_above_hull_meV_per_atom": 16, "magnetic_order": "ferromagnetic"}, "notes_on_the_results": {"notes": ["The conductivity isn't settled, since in displacements as large as thermal motion's at 600 K the cubic forces are 30.9% of the harmonic ones, and we trust force constants of the lattice at rest only up to 30%. The fitted force constants give no imaginary phonon.", "Its phonons' widths are on average 10.6% of their frequencies, where we trust this perturbation theory only up to 8%. The solution itself came to 0.41 W/(m K), as a mean over directions. That and the figures below may be far off, and count as no values. In our tests, crystals that were too anharmonic mostly came out at 0.4 to 0.9 times their measured conductivities, but CuI at 4 times. The force constants were fitted to the forces in 40 randomly displaced supercells, without the long-range forces of Born charges, which need a gap.", "By direction, the solution came to 0.39 W/(m K) along a, 0.47 along b and 0.36 along c.", "The heat capacity is 1.52 MJ/(m³ K). In displacements as large as classical thermal motion's, the cubic forces are 31% of the harmonic ones. The strongest bonds set that figure, which says little of a loosely held atom. Over all the modes, most of which carry little heat, the phonons' widths are on average 10.6% of their frequencies. Four-phonon collisions make 14% of the scattering of those that carry the heat.", "Half of the heat is carried by phonons below 32 cm⁻¹, and nine tenths below 146, in a spectrum that reaches 415 and whose widest gap runs from 205 to 301. Half is carried by free paths of over 3.8 nm, in modes that hold 0.56% of the heat capacity. Half is carried by phonons that are faster than 2.0 km/s, and half by those that live longer than 1.8 ps. These medians follow whichever modes still carry the heat, so more scattering can raise them.", "By frequency, in steps of 50 cm⁻¹ from zero, the shares of the heat are 72, 15, 3, 3, 0, 0 and 4%, with 3% above 350. By branch, counted from the lowest at each wavevector, the first 6 carry 13, 28, 23, 6, 3 and 1%, and the other 102 together 28%.", "These are the 8 modes with the largest shares of the heat on this mesh of 125 wavevectors, each with its number of equivalent wavevectors, its frequency, speed and lifetime, and their joint share: branch 3 at q = (0, 1/5, 0), ×2, 31 cm⁻¹, 4.2 km/s, 5.0 ps, 5.9%; branch 3 at q = (1/5, 1/5, 0), ×4, 38 cm⁻¹, 3.3 km/s, 4.0 ps, 4.6%; branch 3 at q = (1/5, 0, 0), ×2, 22 cm⁻¹, 3.8 km/s, 6.3 ps, 4.5%; branch 2 at q = (0, 1/5, 0), ×2, 16 cm⁻¹, 2.3 km/s, 11 ps, 3.7%; branch 2 at q = (0, 1/5, 1/5), ×4, 23 cm⁻¹, 2.0 km/s, 6.7 ps, 3.4%; branch 2 at q = (1/5, 0, 0), ×2, 13 cm⁻¹, 2.2 km/s, 13 ps, 3.2%; branch 2 at q = (1/5, 0, 1/5), ×4, 20 cm⁻¹, 2.2 km/s, 5.3 ps, 3.0%; branch 2 at q = (1/5, 1/5, 1/5), ×8, 25 cm⁻¹, 1.9 km/s, 3.6 ps, 2.9%. The modes nearest Γ also stand for the longer waves that the mesh misses, so their shares, and those of the lowest frequencies, depend on the mesh.", "It would be 9% higher without four-phonon scattering, the same with one isotope of each element, and the same by relaxation times, which treat every collision as resisting the flow. Tunnelling between modes gives 53% of it, or 0.22 W/(m K), which is left out of the shares of the heat above. Our own correction for the longest sound waves, which phono3py's mesh samples poorly, gives 8% of the conductivity. In grains of 100 nm, whose walls scatter every phonon, it is 0.39 W/(m K), or 95% as much. Of the heat in those grains, tunnelling aside, half is carried below 35 cm⁻¹ and nine tenths below 157, and the lowest three branches carry 60%. With the bulk crystal's tunnelling, the conductivity within such a grain is 0.37 W/(m K) along a, 0.45 along b and 0.35 along c. Tunnelling isn't calculated again for the mean values without four-phonon scattering, with one isotope of each element and in grains, but is held at 0.22 W/(m K).", "By the fitted force constants, the lowest optical mode at Γ is 42 cm⁻¹, moving the atoms mostly along c, with 83% of its kinetic energy on Ba (80% on Ba2) and 15% on S; and the lowest mode of the waves that double the cell, at q = (1/2, 0, 0), is 22 cm⁻¹, moving the atoms mostly along c, with 68% of its kinetic energy on Ba (50% on Ba2 and 18% on Ba1) and 25% on S. Under 40 cm⁻¹ the fit can be off by tens of cm⁻¹, and can hide a weak instability.", "At 600 K its phonons are strongly damped. Heat then also shifts their frequencies, which is left out, and can change the value by a third or more.", "Its harmonic spectrum, by frozen waves, leaves it unsettled whether any mode is imaginary. The lowest came out at 10i cm⁻¹ at q = (0, 0, 1/3).", "The remaining notes are on the crystal's structure and ground state.", "Learned potentials relaxed some other structures of this formula and put them higher, and DFT didn't calculate them, so one may still be lower.", "The ground state's Fermi level lies about 0.5 eV below a gap of about 0.6 eV, with 4 holes between them for every 36 atoms."]}, "run_times": {"this_property": ["Drawing of randomly displaced supercells: 3 s on 4 vCPUs (AMD EPYC).", "r²SCAN+rVV10 single point, 39 runs (spin-polarised): from 1.7 min (108 atoms, 2×2×2 k-mesh) to 7.3 min (180 atoms, 2×2×2 k-mesh) on 16 vCPUs (AMD EPYC), summing to 2.6 h.", "r²SCAN+rVV10 single point, 5 runs (180 atoms, spin-polarised): from 3.0 min (2×2×2 k-mesh) to 5.2 min (12 k-points) on 32 vCPUs (AMD EPYC), summing to 20 min.", "phono3py and FourPhonon, phonon Boltzmann transport with three-phonon scattering and randomly sampled four-phonon processes, after a fit of force constants to given forces (36 atoms, 125 three-phonon q-points): 5.3 min on 16 vCPUs (AMD EPYC).", "Together these used 53 vCPU-hours."]}}